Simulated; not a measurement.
{"fragment": "CO2", "formula": "CO2", "face": "PtSi(011)", "about": "Part of a network of reactions for the thermal atomic layer deposition of PtSi on itself. The slab was cut from the crystal at rev-vdW-DF2's lattice (a = 5.657, b = 3.626, c = 5.967 Å), and is 8.2 Å thick, with its lowest 50% of atoms held and Si outermost. In rev-vdW-DF2 it had the lowest surface energy of 37 endings of 9 low-index faces that aren't polar, each in its smallest cell, at chemical potentials midway between those of the film's equilibria with its two neighbouring solids. In rev-vdW-DF2's tests of this slab with Cl, CO and an adatom, a finer k-mesh than the energies' moved an energy of adsorption by up to 0.02 eV (1.4%), and more held layers by 0.11 eV (9.7%), where the percentages are of those energies' mean size.", "method": "Plane-wave PAW DFT. rev-vdW-DF2 made the structures and vibrations, from starts that learned potentials proposed, and r²SCAN+rVV10, optB88-vdW and RPBE are single points on those structures. optB88-vdW is close kin to rev-vdW-DF2, so their agreement shows little, and RPBE has no dispersion, so it binds large fragments too weakly. A star marks what is adsorbed. Each fragment is alone in its cell on a clean face, where a film that grows is crowded and rough. Energies are electronic, with no zero-point energy unless they say so. The slab is Pt48Si48, with its lowest 48 atoms held, in a cell of 1.58 nm² by 25 Å, with a dipole correction. Its k-mesh is 2×2 shifted for structures and 2×2 shifted for energies, which are extrapolated from a Gaussian smearing of 0.2 eV. Each energy had a search for lower electronic states. rev-vdW-DF2's also tested for a magnet, and the other methods have spin only where it found one. Free molecules and solids were relaxed in rev-vdW-DF2 too, in cells and meshes of their own, and each method has one cutoff for them and the slab. Atoms count as bonded within 1.22 times the sum of their covalent radii plus 0.1 Å, and hollows of different stacking aren't told apart. Wavenumbers are with the slab held still, so by the reduced mass the stretch of a bond to one of its atoms is too low, by up to about half where that atom is much the lighter.", "search": "The learned potential PET-MAD relaxed 112 starts, which were made by docking it at random sites. It then tried 64 changes to the lowest. Another learned potential relaxed 144 more starts. DFT relaxed 2 of the proposed structures.", "known_errors": ["Against 9 binding energies of H, O and small molecules on Ru, Rh and Ir, derived from measurements, the mean absolute error was 0.33 eV (29% of the mean size) in rev-vdW-DF2, 0.49 (43%) in r²SCAN+rVV10, 0.33 (29%) in optB88-vdW and 0.29 (25%) in RPBE. In rev-vdW-DF2, all of them were too strong. RPBE's error is mostly that of NH₃ and two alkanes, which it binds too weakly or not at all. In rev-vdW-DF2, 7 differences between them of over 0.2 eV (0.61 on average) were 25% off, and 100% had the right sign. So rev-vdW-DF2 missed our pass mark (0.2 eV and 25%, with differences under 50% off and 85% right in sign). Trends between faces are barely tested. No measured case had a halogen, a precursor or a large ligand, or was on Mo or a compound.", "A random 75 early fragments were searched again, about three times as hard and from another seed. In rev-vdW-DF2 that found a state over 0.1 eV lower (3% of a mean formation energy) in 6 of them, by at most 0.8 eV. The larger ones among them had had about 50 to 65 starts on PET-MAD, where later ones have 112."], "adsorption_energy_eV": {"reaction": "CO2(g) → CO2*", "rev-vdW-DF2": -0.49, "r²SCAN+rVV10": -0.7, "optB88-vdW": -0.52, "RPBE": -0.01, "range": "0.69 eV, 160% of their mean size (0.21 eV without RPBE)", "signs": "too near zero to tell"}, "formation_energy_eV": {"reaction": "2 H2O(g) + CH4(g) → CO2* + 4 H2(g)", "rev-vdW-DF2": 1.49, "r²SCAN+rVV10": 1.62, "optB88-vdW": 1.35, "RPBE": 2.01, "range": "0.66 eV, 41% of their mean size (0.27 eV without RPBE)", "signs": "agree"}, "desorption": {"about": "Whole, by detailed balance with an ideal gas, assuming that every collision sticks with no barrier, on 15 sites a nm². It may react sooner. The adsorbate's atoms vibrate harmonically on a rigid slab, with imaginary modes and those under 50 cm⁻¹ raised to that, which understates the entropy of what is loosely bound.", "°C": [200, 300, 400], "rev-vdW-DF2_zero_point_change_on_adsorbing_eV": -0.01, "free_energy_of_adsorption_at_10_Pa_eV": {"rev-vdW-DF2": [0.65, 0.89, 1.12], "r²SCAN+rVV10": [0.44, 0.67, 0.91], "optB88-vdW": [0.62, 0.86, 1.09]}, "log10_rate_constant_per_s": {"rev-vdW-DF2": [11.0, 11.8, 12.4], "r²SCAN+rVV10": [8.7, 10.0, 10.8], "optB88-vdW": [10.7, 11.6, 12.2], "range": [2.3, 1.8, 1.6]}, "unbound_at_this_structure_or_too_weakly_bound_for_a_rate_in": ["RPBE"]}, "in_rev-vdW-DF2": {"bonded": "O to 1 Si; C to 1 Si", "bonds_to_the_slab_Å": {"O1–Si(s)": [1.7], "C2–Si(s)": [2.0]}, "own_bonds_Å": {"O1–C2": 1.43, "C2–O3": 1.2}, "bader_charge_e": -1.4, "bader_charges_e": {"O1": -1.25, "C2": 0.94, "O3": -1.09}, "work_function_eV": {"clean": 5.07, "with_it": 5.5}, "largest_move_of_a_slab_atom_Å": 0.25, "wavenumbers_cm-1": "47 163 198 314 416 521 682 784 1737", "poses_and_their_eV_above_it_on_the_structures_mesh": [["O to 1 Si; C to 1 Si", 0.0], ["C to 1 Si; O to 1 Si", 0.01]], "structure_Å": "O1 0.00 0.00 1.50; C2 -1.06 -0.94 1.69; O3 -1.42 -1.19 2.80; Si(s) 0.43 0.58 -0.05; Si(s) -1.73 -1.74 -0.02"}, "run_times": ["a search for a fragment's poses with the learned potential PET-MAD (99 atoms): 809 s on 16 vCPUs (Intel Xeon).", "relaxations with a learned potential, and not DFT (99 atoms): 29 s on one shared H100.", "rev-vdW-DF2 relaxation of a slab, 3 runs (96 to 99 atoms): 43 to 142 s each on 16 vCPUs (AMD EPYC, Intel Xeon).", "rev-vdW-DF2 single point on a slab, with a search for lower electronic states, 3 runs (96 to 99 atoms): 25 to 295 s each on 16 vCPUs (AMD EPYC).", "r²SCAN+rVV10 single point on a slab, with a search for lower electronic states, 2 runs (96 to 99 atoms): 137 to 195 s each on 16 vCPUs (AMD EPYC).", "optB88-vdW single point on a slab, with a search for lower electronic states, 2 runs (96 to 99 atoms): 42 to 72 s each on 16 vCPUs (AMD EPYC, Intel Xeon).", "RPBE single point on a slab, with a search for lower electronic states, 2 runs (96 to 99 atoms): 25 to 161 s each on 16 vCPUs (AMD EPYC, Intel Xeon).", "rev-vdW-DF2 force constants of an adsorbate by finite differences in the DFT code (99 atoms): 552 s on 16 vCPUs (Intel Xeon)."]}